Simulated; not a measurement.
{"formula": "Tl2Hg3Te4", "space_group": "C2/c", "property": "relaxed structure and ground state", "method": {"name": "PBEsol", "program": "dft", "in_general": "The crystal is relaxed with density functional theory in a plane-wave PAW code, using PBEsol, a GGA functional, with spin. DFT starts from a learned potential's guess (PET-MAD or PET-OMat) where that lies near the starting structure, and from the starting structure too where the guess goes far. A few collinear magnetic orders are tried wherever a moment survives, and the relaxation keeps the starting symmetry unless such an order lowers it. All this is at 0 K, for perfectly ordered crystals, without zero-point energy, spin–orbit coupling, a Hubbard U or long-range dispersion forces.", "caveats": ["Spin–orbit coupling, which is left out, may narrow or close this gap. In our tests on 202 insulators with thallium, pooled over methods from PBE and r²SCAN to hybrids and G₀W₀, it took 0.15 eV off the gap in the median, and up to 1.0."]}, "structure": {"cell": {"a": 12.598, "b": 7.43, "c": 13.607, "beta": 118.31}, "sites": [["Tl", "8f", 0.1528, 0.0837, 0.0414], ["Hg", "4e", 0, 0.1406, 0.25], ["Hg", "8f", 0.0619, 0.3738, 0.6483], ["Te", "8f", 0.1095, 0.3688, 0.4391], ["Te", "8f", 0.1903, 0.0953, 0.7765]], "relaxed_in": "PBEsol", "starting_structure": "a measured one from the Crystallography Open Database", "before_relaxation": {"space_group": "C2/c", "cell": {"a": 12.648, "b": 7.357, "c": 13.701, "beta": 117.48}, "sites": [["Tl", "8f", 0.1516, 0.0912, 0.0383], ["Hg", "4e", 0, 0.1381, 0.25], ["Hg", "8f", 0.0692, 0.3858, 0.6519], ["Te", "8f", 0.1053, 0.3702, 0.4337], ["Te", "8f", 0.185, 0.0987, 0.7702]]}}, "values": {"volume_Å3_per_atom": 31.15, "density_g_per_cm3": 9.01, "formation_energy_eV_per_atom": -0.166, "band_gap_eV": 0.41, "least_direct_gap_eV": 0.41, "magnetic_order": "none"}, "measured": ["Measured at an unlisted temperature: a = 12.648 Å, b = 7.357 Å, c = 13.701 Å and β = 117.48° (Johnsen et al., Chemistry of Materials, 2011; COD 4000819). The relaxed volume is 0.9% smaller. In the measured cell, the relaxed fractional coordinates put every atom within 0.13 Å of its measured place."], "notes_on_the_results": {"notes": ["Relaxed Tl₂Hg₃Te₄: space group C2/c, 18 atoms in the primitive cell, 31.15 Å³ per atom, 9.01 g/cm³", "Neighbours: Tl has 5 Te at 3.29 to 3.85 Å, 2 Hg at 3.46 and 3.87 Å and 1 Tl at 3.68 Å [1 more Te at 4.04 Å]. Hg1 has 4 Te (2 at 2.83 and 2 at 2.85 Å) [HgTe₄ tetrahedron, angles 104 to 120°]. Hg2 has 4 Te (2 at 2.70, 1 at 3.18 and 1 at 3.24 Å, the nearest two 160° apart) and 1 Tl at 3.46 Å [HgTe₄, with angles of 74 to 160°]. Te1 has 3 Hg (1 at 2.70, 1 at 2.83 and 1 at 3.18 Å, the nearest two 95° apart) and 2 Tl at 3.29 and 3.58 Å. Te2 has 3 Hg (1 at 2.70, 1 at 2.85 and 1 at 3.24 Å, the nearest two 100° apart) and 3 Tl (1 at 3.29, 1 at 3.33 and 1 at 3.85 Å). The shortest Hg–Hg distance is 3.77 Å.", "DFT ends in this structure both from the starting structure and from a learned potential's guess.", "Formation energy: −0.166 eV per atom, from hcp Tl (space group P6_3/mmc), solid Hg (space group R-3m) and trigonal Te (space group P3_121).", "Magnetism: no moments survive from a start with parallel spins.", "Band gap (PBEsol): 0.41 eV, direct, at Γ. Spin–orbit coupling, which is left out, may narrow or close this gap. In our tests on 202 insulators with thallium, pooled over methods from PBE and r²SCAN to hybrids and G₀W₀, it took 0.15 eV off the gap in the median, and up to 1.0."]}, "run_times": {"this_calculation": ["PBEsol single point, 2 runs (18 atoms, 15 k-points, spin-polarised): 14 to 15 s each on 4 vCPUs (AMD EPYC).", "PBEsol single point, 2 runs (18 atoms, 120 k-points): 14 to 18 s each on 16 vCPUs (AMD EPYC).", "PBEsol relaxation, 2 runs (18 atoms): 7 s (75 k-points, 2 steps) and 31 s (32 k-points, 10 steps) on 16 vCPUs.", "PBEsol relaxation, 2 runs (18 atoms, 15 k-points): 21 s (8 steps) and 23 s (5 steps) on 4 vCPUs (AMD EPYC).", "PBEsol single point with band energies, 2 runs (18 atoms, 50 k-points): 8 s (bands at 22 k-points) and 26 s (bands at 90 k-points) on 16 vCPUs.", "Together these used 33 vCPU-minutes."]}}